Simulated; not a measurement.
{"formula": "CsSrTiF6", "space_group": "Imma", "property": "orbital make-up of the electronic states", "method": {"name": "r²SCAN+U (U = 1.4 eV on Ti), with Löwdin's projections of the states", "program": "our DFT code", "known_error": "In our tests on eleven compounds of Cr to Ni, VASP's U, which acts on other orbitals than our DFT code's, gave the d states 1 to 9 points more of the valence edge, in one made the lowest empty state another band's, and moved the d states' centre up by up to 0.4 eV and the anion's p down by up to 0.6 in the five where those were compared, while another choice of orbitals often changes a share by 10 to 60% of itself."}, "notes": ["Our DFT code projects the states on free atoms' orbitals, made orthogonal by Löwdin's method, and our own script averages over energy, so counts and shares are approximate.", "A shell's centre is the mean energy of the middle 80% of its filled states, over all its element's atoms, and its marks are the means around their 10% and 90% points. Its count includes its share of the bonds, so a formally empty shell has one too.", "What a shell has below the lowest energy that is counted, as in the 2s bands of N, O and F, is left out, so its count can be short.", "Energies are from the valence-band top, and states are counted down to −12 eV, or −17 for Cs 5p. A shell may have gaps between its marks, so its centre is a mean and needn't be a level. Weight in a distant band can pull a mark far out, and the centre too.", "The U lowers the filled states of the shell that it acts on and raises the empty ones, so these figures depend on its size.", "The shares of the highest filled and the lowest empty state are means over any states that are degenerate with them. Those within 0.3 eV can differ, since a flatter band nearby can outweigh that state.", "The rest of the states lies in shells that aren't named, such as most elements' outer s, or in no orbital, as between the atoms. Most metals' empty p shells aren't projected on, so their neighbours' counts and shares take in part of that weight.", "The empty d shell of Sr is projected on for the shares, and not for the counts.", "The empty d shell of Cs isn't projected on, so the other atoms' shares take in part of that weight.", "The d shell of Sr is wide enough to take in part of the neighbours' states, so its weight in the filled states can be too high.", "These states are calculated without spin–orbit coupling, which would split Cs 5p.", "The remaining notes are on the crystal's structure and ground state.", "In our tests on five chlorides and bromides, the gap in r²SCAN with a U was up to 1.5 eV too narrow. We have tested no fluoride, whose gap may be several eV too narrow.", "r²SCAN+U can choose the wrong magnetic order, or give one to a crystal that really has none.", "A U can give moments to a compound with one d electron that really has none, as it does the metal SrVO₃, and VO₂, whose ions really pair."], "caution": "The crystal's structure or ground state is in some doubt; see the notes after the results.", "values": {"filled_shells": {"Cs 5p": {"electrons_per_atom": 6.0, "centre_eV": -8.09, "lower_mark_eV": -8.2, "upper_mark_eV": -7.0}, "Ti 3d": {"electrons_per_atom": 2.0, "centre_eV": -3.54, "lower_mark_eV": -7.2, "upper_mark_eV": 0.0}, "F 2p": {"electrons_per_atom": 5.7, "centre_eV": -5.24, "lower_mark_eV": -6.9, "upper_mark_eV": -4.2}}, "shares_within_0.3_eV_of_the_valence_band_top_percent": {"Ti 3d": 85, "F 2p": 13, "the rest": 2}, "shares_within_0.3_eV_of_the_conduction_band_bottom_percent": {"Ti 3d": 89, "F 2p": 8, "the rest": 2}, "shares_of_the_highest_filled_state_percent": {"Ti 3d": 82, "F 2p": 16, "the rest": 2}, "shares_of_the_lowest_empty_state_percent": {"Ti 3d": 93, "F 2p": 6}, "other_spins_edge_below_the_valence_band_top_eV": 3.89, "other_spins_edge_above_the_conduction_band_bottom_eV": 0.61, "top_and_bottom_have_opposite_spins": false}, "structure": {"cell": {"a": 7.641, "b": 8.117, "c": 10.451}, "sites": [["Cs", "4e", 0, 0.25, 0.5996], ["Sr", "4a", 0, 0, 0], ["Ti", "4c", 0.25, 0.25, 0.25], ["F", "4e", 0, 0.25, 0.1837], ["F", "4e", 0, 0.25, 0.8855], ["F", "16j", 0.2244, 0.0762, 0.3776]], "relaxed_in": "r²SCAN+U (U = 1.4 eV on Ti)", "starting_structure": "a calculated one from the Alexandria database"}, "ground_state": {"method": "r²SCAN+U", "program": "our DFT code", "energy_above_hull_meV_per_atom": 41, "magnetic_order": "ferromagnetic", "kind_of_order_is_decided_in_this_method": false}, "notes_on_the_results": {"notes": ["The highest energy at which Cs 5p holds most of the states is −7.87 eV, with no empty range between that and the next filled states.", "The remaining notes are on the crystal's structure and ground state.", "The crystal's relaxation moved far from the starting structure.", "The magnetic order is undecided, since the lowest states are too close to rank with confidence.", "The electrons with a U may settle in several states, and this is the lowest that a search found in this cell."]}, "run_times": {"this_property": ["Our DFT code, r²SCAN+U single point with density of states, 2 runs (18 atoms, 5×5×5 k-mesh, 10×10×10 k-mesh for the density of states, spin-polarised): 2.3 to 2.6 min each on 16 vCPUs (Intel Xeon).", "Of these, the runs added for the analysis of the shells (methods run: r²SCAN+U) used 41 vCPU-minutes.", "Of these, the runs added for the analysis of the band edges (methods run: r²SCAN+U) used 37 vCPU-minutes.", "A calculation may also rest on runs that weren't added for it."]}}